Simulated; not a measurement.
{"subject": "A step of wet etching: the Ga–As bond of Ga(OH)₂(H₂O)–AsH₂, attacked in water by OH⁻, with 2 further water molecules", "context": "The cluster is a free molecule that stands for one site of GaAs, with no lattice to hold it. A metal starts with at most four neighbours here, fewer than it has in many solids, and so may react far more easily than its film. Its levels include its uptake of water, which is taken to be fast, so they aren't like for like with a nonmetal's. It can take up only the case's own few waters, which it shares with any second metal, so it may still have too few. The etchant is met in TMAH, KOH and ammonia baths. Clusters and etchants are crossed systematically, so this needn't be a workable etch, and one step's rate isn't a film's etch rate.", "cluster_smiles": "[OH][Ga:1]([OH])(<-[OH2])[AsH2:2]", "etchant_smiles": "[OH-:3]", "numbered_atoms": "1 is the centre, 2 leaves it, and 3 or an atom like it attacks. Protons on N, O, S and halogens are free to move, so the names are of the starting forms.", "total_charge": -1, "method": {"search": "A learned potential (OrbMol-v2), with a correction for the solvent that we fitted to DFT, searched at random for the complexes, intermediates and saddles, with protons passing directly or by way of the other molecules. It kept only paths on which the named etchant breaks the named bond, though a water may bind the centre too, and which leave the cluster's other bonds whole. So an attack by another of the molecules, on another bond or on a capping group may be faster. Most of that search ran on a quicker network that we taught to copy the potential, which then refined the lowest. A second search tried more of the waters on each metal, and other ways of sharing them and their protons, at the minima and saddles of the likelier paths, and a third did so again at those that then seemed to decide the barrier. DFT converged those that seemed clearly lower, and ωB97M-V chose among them. B3LYP-D4 binds each of a metal's ligands about 10 kJ/mol more weakly than ωB97M-V. That, and its liking for H₃O⁺, were then allowed for in choosing those forms, the paths and the side wells. All structures are closed shells, so no path by way of radicals, or of the solid's own electrons and holes, was searched.", "structures_and_vibrations": "B3LYP-D4 in PySCF, in a C-PCM continuum of water with SMD's radii (but at least 2 Å for metals), then converged the lowest candidates, followed each saddle downhill to both its ends by relaxations in short steps, and gave the vibrations, by differences of its forces. Its basis is def2-SVP on H to F, and def2-TZVP on heavier atoms without the main groups' f functions, with diffuse functions on N, chalcogens and halogens. Every structure, vibration and energy here is from DFT or beyond. ", "energies": "Final energies are single points by PySCF, in the def2-TZVPD basis with density fitting, in SMD's continuum of water at 25 °C, with SMD18's radii for Br and I and at least 2 Å for each metal. Elements past Kr have def2's scalar-relativistic core potentials, and there is no other relativity, no spin–orbit coupling and no counterpoise correction. The second continuum is C-PCM, with 1.2 times the van der Waals radii (1.32 Å for H, and at least 2.4 Å for metals) and no surface tensions. The values in a vacuum are on the same structures. There most ions with two or more negative charges don't bind their last electrons, which only the basis holds in. CCSD(T) is a composite estimate of its basis limit in a vacuum, with ωB97M-V's solvation energy added: Hartree–Fock in quadruple zeta, MP2's correlation extrapolated from triple and quadruple zeta (both by PySCF), and Psi4's DLPNO-CCSD(T) less its local MP2 in triple zeta, with its normal cut-offs, but for a tight one on pairs and looser ones on triples. The bases are jun-cc-pV(n+d)Z for H, B to F and Al to Cl, cc-pwCVnZ for the d block, and aug-cc-pwCVnZ less its highest diffuse shell for the heavier p block, with core potentials from Cu on. The d block's outer cores and the heavier p block's d shells are correlated, and other cores are frozen. On 14 small reactions of ours, the local approximation was 0.014 eV (0.6% of their mean size) from canonical CCSD(T) on average, and at most 0.04 eV (3%), and bound every complex a little too weakly.", "charges_and_bond_orders": "Charges, Wiberg's bond orders (both in intrinsic atomic orbitals) and frontier levels are ωB97M-V's in SMD. Atoms are numbered by their lines in that point's own structure, and angles are in degrees.", "free_energies": "A free energy adds to each method's energy the zero-point and thermal terms of a rigid rotor and harmonic oscillator, with Grimme's free-rotor entropy for soft modes, at 1 mol/L. Each state is the lowest arrangement that was found for it, with no symmetry number or entropy of conformers, so values are for one bond. Changes of conformer and of hydrogen bonds, the moves of protons away from an intermediate's centre or within the reactants' and products' complexes, and a metal's uptake of water are all taken to be fast.", "barriers_and_rates": "The barrier is the largest rise in free energy along the path, from the separate reactants, their complex, or any intermediate that is reached before that rise's top. B3LYP-D4, with estimated thermal terms, judges which minima off the path are so reached. But where such a minimum seemed deep enough to raise the barrier, and its way in lay within about 30 kJ/mol of that top, ωB97M-V at 25 °C settles it for all methods. Every method's barrier is along the path that is lowest by ωB97M-V, which needn't be its own lowest. Rates are Eyring's, with no tunnelling or recrossing. The continuum is that of pure water at 25 °C at every temperature, which is a rough stand-in for a hot or concentrated bath, and its own entropy is counted in the energy. Bringing molecules together costs a gas's entropy here, so a barrier from the separate reactants probably grows too fast with temperature, by roughly 15 kJ/mol in 100 K, and these rates give no reliable activation energy."}, "known_errors": "These calculations missed their check against measurements, in every method. On 31 measured rates of molecules in water, ωB97M-V's barriers are 13 kJ/mol (17%) off on average, which is over a hundredfold in rate. It orders 49 of 53 clearly different pairs of molecules' rates rightly, but its differences are about as far off as the measured ones are large. Against 19 etch rates of Si, Ge and their compounds, each taken as one site's barrier, it's 27 kJ/mol (30%) off, and orders only 16 of 21 clear pairs rightly, so it doesn't predict selectivities. Its 22 activation energies are 30 kJ/mol (51%) too low on average. No molecule tested an oxidation, fluoride's attack on Si, or any bond of Si or Ge but Si–O, and nothing tested HfO₂, ZrO₂, a low-k film or any III–V compound but AlN. For metals, ωB97M-V's barriers are 15 kJ/mol (29%) too low on average for eight exchanges on dissolved Al and Ga. Against nine etch rates of metals' oxides they are 44 (54%) too low, and order only 8 of 14 clear pairs rightly. Water's own path also runs in such a bath, so a barrier above water's doesn't mean that this etchant slows the step. In our own tests, three new searches in place of the one, with an earlier and less thorough way of following them up, moved 102 barriers by 4 kJ/mol (6%) on average, 13 of them by over 10, and by at most 26. Converging and vibrating the structures again in a triple-zeta basis on every atom moved 21 smaller cases' barriers by 1.2 kJ/mol (1.4%) on average, and by at most 4. The forces leave out the grid's response. Adding it, on a finer grid, moved 34 structures' free energies by 0.3 kJ/mol on average (0.4% of a typical barrier), and by at most 3.", "separate_reactants": {"about": "The zero of every level is the cluster alone at 1 mol/L, and the etchant together with its waters at 1 mol/L, each in the continuum. Its metal has taken up no more water there, so the other levels include any that it then binds.", "cluster": {"centre": "Ga2", "centre's_charge": 1.08, "centre's_neighbours": [{"atoms": "Ga2–As5", "group": "AsH₂, which leaves", "length_ang": 2.428, "bond_order": 0.95, "charge": -0.14}, {"atoms": "Ga2–O1", "group": "OH", "length_ang": 1.856, "bond_order": 0.68, "charge": -0.94, "hydrogen_bonds_accepted": 0, "angle_from_the_leaving_atom": 122}, {"atoms": "Ga2–O3", "group": "OH₂", "length_ang": 2.097, "bond_order": 0.33, "charge": -0.68, "hydrogen_bonds_accepted": 0, "angle_from_the_leaving_atom": 106}, {"atoms": "Ga2–O4", "group": "OH", "length_ang": 1.854, "bond_order": 0.68, "charge": -0.94, "hydrogen_bonds_accepted": 0, "angle_from_the_leaving_atom": 123}], "highest_filled_eV": -8.891, "lowest_empty_eV": 0.555}, "etchant_with_its_waters": {"molecules": "OH⁻ + 2 H₂O", "highest_filled_eV": -9.597}}, "mechanism": "hydrolysis, in which the metal's uptake of water isn't counted as a step of its own", "lowest_path_found": [{"point": "the reactants' complex", "molecules": "AsGaH₅O₃⁻ + 3 H₂O", "free_energy_at_25_C_kJ_per_mol": {"ωB97M-V": -55.9, "PBE0-D3(BJ)": -58.1, "r²SCAN-D4": -60.8, "LC-ωPBE-D3(BJ)": -53.6, "ωB97M-V in C-PCM": -82.3}, "energy_without_thermal_terms_by_ωB97M-V_kJ_per_mol": -127.1, "centre": "Ga2", "centre's_charge": 1.06, "centre's_neighbours": [{"atoms": "Ga2–As5", "group": "AsH₂, which leaves", "length_ang": 2.45, "bond_order": 0.91, "charge": -0.19}, {"atoms": "Ga2–O1", "group": "OH", "length_ang": 1.893, "bond_order": 0.6, "charge": -0.91, "hydrogen_bonds_accepted": 1, "angle_from_the_leaving_atom": 114}, {"atoms": "Ga2–O3", "group": "OH", "length_ang": 1.892, "bond_order": 0.6, "charge": -0.91, "hydrogen_bonds_accepted": 1, "angle_from_the_leaving_atom": 114}, {"atoms": "Ga2–O6", "group": "OH", "length_ang": 1.895, "bond_order": 0.59, "charge": -0.9, "hydrogen_bonds_accepted": 1, "angle_from_the_leaving_atom": 117}]}, {"point": "saddle 1", "what": "Between the two ends of its descents, Ga2–O6 forms and Ga2–As5 breaks.", "unstable_mode_per_cm": "71i", "that_mode_mostly_changes": ["Ga2–As5"], "free_energy_at_25_C_kJ_per_mol": {"ωB97M-V": 32.0, "PBE0-D3(BJ)": 32.0, "r²SCAN-D4": 26.3, "LC-ωPBE-D3(BJ)": 37.8, "ωB97M-V in C-PCM": 4.7}, "energy_without_thermal_terms_by_ωB97M-V_kJ_per_mol": -37.9, "centre": "Ga2", "centre's_charge": 1.27, "centre's_neighbours": [{"atoms": "Ga2–As5", "group": "AsH₂, which leaves", "length_ang": 3.365, "bond_order": 0.24, "charge": -0.62}, {"atoms": "Ga2–O1", "group": "OH", "length_ang": 1.877, "bond_order": 0.6, "charge": -0.9, "hydrogen_bonds_accepted": 1, "angle_from_the_leaving_atom": 172}, {"atoms": "Ga2–O3", "group": "OH", "length_ang": 1.849, "bond_order": 0.68, "charge": -0.95, "hydrogen_bonds_accepted": 0, "angle_from_the_leaving_atom": 82}, {"atoms": "Ga2–O4", "group": "OH", "length_ang": 1.85, "bond_order": 0.68, "charge": -0.95, "hydrogen_bonds_accepted": 0, "angle_from_the_leaving_atom": 80}, {"atoms": "Ga2–O6", "group": "OH₂", "length_ang": 1.998, "bond_order": 0.39, "charge": -0.71, "hydrogen_bonds_accepted": 0, "angle_from_the_leaving_atom": 73}]}, {"point": "intermediate 1", "what": "an intermediate with the bond broken, and no new group other than water on the metal", "molecules": "GaH₅O₄ + AsH₂⁻ + 2 H₂O", "free_energy_at_25_C_kJ_per_mol": {"ωB97M-V": 16.0, "PBE0-D3(BJ)": 13.7, "r²SCAN-D4": 7.7, "LC-ωPBE-D3(BJ)": 18.1, "ωB97M-V in C-PCM": -11.3}, "energy_without_thermal_terms_by_ωB97M-V_kJ_per_mol": -47.8, "centre": "Ga2", "centre's_charge": 1.35, "centre's_neighbours": [{"atoms": "Ga2–As5", "group": "AsH₂, which leaves", "length_ang": 3.996, "bond_order": 0.05, "charge": -0.65}, {"atoms": "Ga2–O1", "group": "OH", "length_ang": 1.837, "bond_order": 0.71, "charge": -0.94, "hydrogen_bonds_accepted": 0, "angle_from_the_leaving_atom": 161}, {"atoms": "Ga2–O3", "group": "OH", "length_ang": 1.843, "bond_order": 0.69, "charge": -0.94, "hydrogen_bonds_accepted": 0, "angle_from_the_leaving_atom": 75}, {"atoms": "Ga2–O4", "group": "OH₂", "length_ang": 1.961, "bond_order": 0.42, "charge": -0.73, "hydrogen_bonds_accepted": 0, "angle_from_the_leaving_atom": 53}, {"atoms": "Ga2–O8", "group": "OH", "length_ang": 1.859, "bond_order": 0.62, "charge": -0.9, "hydrogen_bonds_accepted": 1, "angle_from_the_leaving_atom": 82}]}, {"point": "saddle 2", "what": "Between the two ends of its descents, H12 moves from O6 to As5.", "unstable_mode_per_cm": "1192i", "that_mode_mostly_changes": ["O6–H12", "As5–H12"], "free_energy_at_25_C_kJ_per_mol": {"ωB97M-V": 17.9, "PBE0-D3(BJ)": 12.5, "r²SCAN-D4": 1.4, "LC-ωPBE-D3(BJ)": 17.4, "ωB97M-V in C-PCM": -9.0}, "energy_without_thermal_terms_by_ωB97M-V_kJ_per_mol": -34.7, "centre": "Ga2", "centre's_charge": 1.34, "centre's_neighbours": [{"atoms": "Ga2–As5", "group": "AsH₂, which leaves", "length_ang": 3.939, "bond_order": 0.03, "charge": -0.44}, {"atoms": "Ga2–O1", "group": "OH", "length_ang": 1.867, "bond_order": 0.61, "charge": -0.9, "hydrogen_bonds_accepted": 1, "angle_from_the_leaving_atom": 83}, {"atoms": "Ga2–O3", "group": "OH", "length_ang": 1.844, "bond_order": 0.7, "charge": -0.94, "hydrogen_bonds_accepted": 0, "angle_from_the_leaving_atom": 161}, {"atoms": "Ga2–O4", "group": "OH", "length_ang": 1.851, "bond_order": 0.67, "charge": -0.95, "hydrogen_bonds_accepted": 0, "angle_from_the_leaving_atom": 78}, {"atoms": "Ga2–O6", "group": "OH₂", "length_ang": 1.919, "bond_order": 0.49, "charge": -0.8, "hydrogen_bonds_accepted": 0, "angle_from_the_leaving_atom": 50}], "other_changing_bonds": [{"atoms": "As5–H12", "length_ang": 1.855, "bond_order": 0.49}, {"atoms": "O6–H12", "length_ang": 1.22, "bond_order": 0.42}]}, {"point": "the products' complex", "molecules": "GaH₄O₄⁻ + AsH₃ + 2 H₂O", "free_energy_at_25_C_kJ_per_mol": {"ωB97M-V": -54.8, "PBE0-D3(BJ)": -43.8, "r²SCAN-D4": -53.0, "LC-ωPBE-D3(BJ)": -53.5, "ωB97M-V in C-PCM": -64.3}, "energy_without_thermal_terms_by_ωB97M-V_kJ_per_mol": -108.7, "centre": "Ga2", "centre's_charge": 1.32, "centre's_neighbours": [{"atoms": "Ga2–As5", "group": "AsH₃, which leaves", "length_ang": 3.87, "bond_order": 0, "charge": 0.11}, {"atoms": "Ga2–O1", "group": "OH", "length_ang": 1.872, "bond_order": 0.61, "charge": -0.9, "hydrogen_bonds_accepted": 1}, {"atoms": "Ga2–O3", "group": "OH", "length_ang": 1.862, "bond_order": 0.65, "charge": -0.96, "hydrogen_bonds_accepted": 0}, {"atoms": "Ga2–O4", "group": "OH", "length_ang": 1.876, "bond_order": 0.6, "charge": -0.92, "hydrogen_bonds_accepted": 1}, {"atoms": "Ga2–O8", "group": "OH", "length_ang": 1.859, "bond_order": 0.67, "charge": -0.95, "hydrogen_bonds_accepted": 0}], "imaginary_modes_counted_as_real_per_cm": ["36i"]}], "barrier": {"at_25_C_kJ_per_mol": {"ωB97M-V": 87.8, "PBE0-D3(BJ)": 90.2, "r²SCAN-D4": 87.1, "LC-ωPBE-D3(BJ)": 91.5, "ωB97M-V in C-PCM": 87.0}, "range_over_the_methods_kJ_per_mol": 4.5, "that_range_as_percent_of_ωB97M-V's_barrier": 5, "by_ωB97M-V_it_runs": "from the reactants' complex to saddle 1", "its_parts_by_ωB97M-V_kJ_per_mol": {"energy_in_a_vacuum": 90.3, "the_continuum": -1.0, "zero_point_energy": -3.4, "thermal_enthalpy": -1.7, "minus_T_times_entropy": 3.6}, "the_same_rise_by_the_structures'_B3LYP-D4_kJ_per_mol": 107.8}, "rates": [{"celsius": 25, "barrier_by_ωB97M-V_kJ_per_mol": 87.8, "log10_of_the_rate_per_second_with_1_mol_per_L_of_etchant": {"ωB97M-V": -2.6, "PBE0-D3(BJ)": -3.0, "r²SCAN-D4": -2.5, "LC-ωPBE-D3(BJ)": -3.2, "ωB97M-V in C-PCM": -2.5}}, {"celsius": 80, "barrier_by_ωB97M-V_kJ_per_mol": 88.4, "log10_of_the_rate_per_second_with_1_mol_per_L_of_etchant": {"ωB97M-V": -0.2, "PBE0-D3(BJ)": -0.5, "r²SCAN-D4": -0.1, "LC-ωPBE-D3(BJ)": -0.7, "ωB97M-V in C-PCM": -0.1}}], "another_path": {"mechanism": "hydrolysis, in which the metal's uptake of water isn't counted as a step of its own", "points": ["the reactants' complex", {"point": "saddle 3", "what": "Between the two ends of its descents, H12 moves from O6 to As5.", "unstable_mode_per_cm": "156i", "that_mode_mostly_changes": ["O6–H12"], "free_energy_at_25_C_kJ_per_mol": {"ωB97M-V": 62.4, "PBE0-D3(BJ)": 55.7, "r²SCAN-D4": 52.5, "LC-ωPBE-D3(BJ)": 49.6, "ωB97M-V in C-PCM": 67.2}, "energy_without_thermal_terms_by_ωB97M-V_kJ_per_mol": 4.0, "centre": "Ga2", "centre's_charge": 1.17, "centre's_neighbours": [{"atoms": "Ga2–As5", "group": "AsH₃, which leaves", "length_ang": 2.461, "bond_order": 0.73, "charge": 0.29}, {"atoms": "Ga2–O1", "group": "OH", "length_ang": 1.858, "bond_order": 0.68, "charge": -0.94, "hydrogen_bonds_accepted": 0, "angle_from_the_leaving_atom": 115}, {"atoms": "Ga2–O3", "group": "OH", "length_ang": 1.869, "bond_order": 0.64, "charge": -0.91, "hydrogen_bonds_accepted": 1, "angle_from_the_leaving_atom": 103}, {"atoms": "Ga2–O4", "group": "OH", "length_ang": 1.865, "bond_order": 0.64, "charge": -0.91, "hydrogen_bonds_accepted": 1, "angle_from_the_leaving_atom": 104}], "other_changing_bonds": [{"atoms": "O6–H12", "length_ang": 1.746, "bond_order": 0.11}]}, {"point": "intermediate 2", "what": "an intermediate with the bond whole, and no new group other than water on the metal", "molecules": "AsGaH₆O₃ + OH⁻ + 2 H₂O", "free_energy_at_25_C_kJ_per_mol": {"ωB97M-V": 41.3, "PBE0-D3(BJ)": 38.6, "r²SCAN-D4": 34.0, "LC-ωPBE-D3(BJ)": 28.9, "ωB97M-V in C-PCM": 56.5}, "energy_without_thermal_terms_by_ωB97M-V_kJ_per_mol": -16.6, "centre": "Ga2", "centre's_charge": 1.19, "centre's_neighbours": [{"atoms": "Ga2–As5", "group": "AsH₃, which leaves", "length_ang": 2.527, "bond_order": 0.61, "charge": 0.36}, {"atoms": "Ga2–O1", "group": "OH", "length_ang": 1.852, "bond_order": 0.68, "charge": -0.94, "hydrogen_bonds_accepted": 0, "angle_from_the_leaving_atom": 108}, {"atoms": "Ga2–O3", "group": "OH", "length_ang": 1.863, "bond_order": 0.63, "charge": -0.92, "hydrogen_bonds_accepted": 1, "angle_from_the_leaving_atom": 105}, {"atoms": "Ga2–O4", "group": "OH", "length_ang": 1.829, "bond_order": 0.73, "charge": -0.98, "hydrogen_bonds_accepted": 0, "angle_from_the_leaving_atom": 109}]}, {"point": "saddle 4", "what": "Between the two ends of its descents, Ga2–O8 forms and Ga2–As5 breaks.", "unstable_mode_per_cm": "150i", "that_mode_mostly_changes": ["Ga2–O8"], "free_energy_at_25_C_kJ_per_mol": {"ωB97M-V": 51.7, "PBE0-D3(BJ)": 54.9, "r²SCAN-D4": 44.0, "LC-ωPBE-D3(BJ)": 46.0, "ωB97M-V in C-PCM": 53.0}, "energy_without_thermal_terms_by_ωB97M-V_kJ_per_mol": -7.4, "centre": "Ga2", "centre's_charge": 1.14, "centre's_neighbours": [{"atoms": "Ga2–As5", "group": "AsH₃, which leaves", "length_ang": 2.564, "bond_order": 0.6, "charge": 0.37}, {"atoms": "Ga2–O1", "group": "OH", "length_ang": 1.852, "bond_order": 0.68, "charge": -0.97, "hydrogen_bonds_accepted": 0, "angle_from_the_leaving_atom": 101}, {"atoms": "Ga2–O3", "group": "OH", "length_ang": 1.858, "bond_order": 0.66, "charge": -0.97, "hydrogen_bonds_accepted": 0, "angle_from_the_leaving_atom": 98}, {"atoms": "Ga2–O4", "group": "OH", "length_ang": 1.852, "bond_order": 0.68, "charge": -0.97, "hydrogen_bonds_accepted": 0, "angle_from_the_leaving_atom": 98}, {"atoms": "Ga2–O8", "group": "OH", "length_ang": 2.8, "bond_order": 0.13, "charge": -0.93, "hydrogen_bonds_accepted": 3, "angle_from_the_leaving_atom": 171}], "other_imaginary_modes_counted_as_real_per_cm": ["40i"]}, "the products' complex"], "barrier_at_25_C_kJ_per_mol": {"ωB97M-V": 118.3, "PBE0-D3(BJ)": 113.9, "r²SCAN-D4": 113.3, "LC-ωPBE-D3(BJ)": 103.2, "ωB97M-V in C-PCM": 149.4}}, "net_reaction": {"about": "That bond's reaction with the neutral reagent, between separate molecules in the continuum with no explicit water, each at 1 mol/L but for water, which is pure. Against eight measured equilibria, ωB97M-V's net reactions are 28 kJ/mol (109%) too favourable for the four in which HF replaces a borate's OH, and 6 (47%) off on average for the rest.", "smiles": "O + [OH][Ga]([OH])(<-[OH2])[AsH2] >> [AsH3] + [OH][Ga]([OH])([OH])<-[OH2]", "free_energy_at_25_C_kJ_per_mol": {"ωB97M-V": -3.9, "PBE0-D3(BJ)": 5.7, "r²SCAN-D4": -3.4, "LC-ωPBE-D3(BJ)": -3.9, "CCSD(T)": -2.5, "ωB97M-V in C-PCM": -4.3}, "energy_without_thermal_terms_by_ωB97M-V_kJ_per_mol": 14.1}, "other_saddles_or_held_points": {"about": "These are the structures' own B3LYP-D4 energies, with no thermal terms, above the reactants' complex. None is on the paths above.", "list": [{"between": ["the reactants' complex", "the products' complex"], "is_a_saddle": true, "energy_kJ_per_mol": 130.0, "changing_bonds_ang": ["Ga–As 3.22", "Ga–O 2.03", "As–H 2.39"]}]}, "starts_in_the_search": 27393, "series": ["Ga(OH)₂(H₂O) bound to an element of group V, in which what changes is the group that leaves", "M(OH)₂(H₂O)–AsH₂, in which what changes is the element M", "Ga(OH)₂(H₂O)–AsH₂ with each etchant"], "structures_ang": {"the separate cluster": ["O 1.204 1.830 0.206", "Ga 0.105 0.478 -0.433", "O -0.895 -0.061 1.330", "O -1.271 1.436 -1.225", "As 0.986 -1.588 -1.354", "H 2.050 1.479 0.519", "H -0.441 -0.756 1.840", "H -1.039 0.674 1.952", "H -1.886 0.853 -1.692", "H 1.527 -2.030 0.004", "H -0.340 -2.316 -1.146"], "the reactants' complex": ["O 1.463 0.994 0.250", "Ga 0.575 0.109 -1.169", "O 0.707 -1.721 -0.705", "O 0.207 0.575 2.607", "As 1.453 0.636 -3.395", "O -1.250 0.504 -0.845", "O -2.389 0.497 1.548", "O 0.518 -2.174 1.981", "H 1.610 1.929 0.041", "H 1.521 -2.109 -1.059", "H -0.741 0.589 2.346", "H 0.686 0.791 1.762", "H 0.160 0.229 -4.098", "H 1.029 2.102 -3.308", "H -1.809 0.275 -1.601", "H -2.755 -0.386 1.703", "H -2.007 0.461 0.622", "H 0.422 -1.257 2.319", "H 0.599 -2.045 1.001"], "saddle 1": ["O -1.046 -1.955 0.416", "Ga 0.097 -1.006 -0.731", "O -1.132 0.107 -1.550", "O 1.119 -2.307 -1.559", "As 2.263 0.938 -2.421", "O 1.184 -0.025 0.629", "O -2.378 -0.340 2.047", "O -0.366 1.449 2.115", "H -0.585 -2.661 0.890", "H -0.637 0.755 -2.077", "H 1.768 -1.837 -2.108", "H 0.619 0.593 1.209", "H 1.241 2.081 -2.476", "H 2.968 1.567 -1.208", "H 1.767 0.545 0.076", "H -1.914 -0.983 1.432", "H -3.168 -0.054 1.566", "H -1.182 0.876 2.111", "H -0.618 2.257 1.641"], "intermediate 1": ["O -1.109 -0.662 2.434", "Ga -1.198 0.021 0.732", "O -2.903 0.225 0.065", "O -0.354 -1.253 -0.497", "As -0.712 0.441 -3.212", "O 2.175 -1.600 0.185", "O 2.364 0.794 1.439", "O -0.123 1.537 0.757", "H -1.726 -1.398 2.559", "H -2.850 0.353 -0.897", "H -0.401 -0.816 -1.436", "H 0.622 -1.412 -0.291", "H -2.222 0.598 -2.984", "H -0.415 1.736 -2.442", "H 2.778 -1.587 -0.574", "H 2.336 -0.743 0.664", "H 2.380 0.715 2.405", "H 1.444 1.115 1.219", "H -0.086 1.937 -0.127"], "saddle 2": ["O -1.250 -0.956 0.721", "Ga 0.605 -1.127 0.599", "O 0.842 -2.627 -0.447", "O 1.482 -1.222 2.227", "As 0.547 2.632 1.776", "O 1.304 0.447 -0.247", "O -2.216 -0.546 -1.744", "O -0.043 0.862 -2.585", "H -1.479 -0.173 1.246", "H 1.779 -2.846 -0.552", "H 1.510 -0.337 2.624", "H 1.029 1.368 0.506", "H -0.806 1.977 2.076", "H 1.224 1.897 2.939", "H 0.844 0.645 -1.108", "H -1.895 -0.734 -0.816", "H -2.287 -1.414 -2.169", "H -0.873 0.369 -2.354", "H -0.317 1.785 -2.693"], "the products' complex": ["O 1.535 -1.539 -1.206", "Ga 0.972 -0.077 -0.182", "O 0.316 -0.751 1.426", "O -0.370 0.795 -1.160", "As -0.407 3.061 1.615", "O -0.524 -3.252 -1.410", "O -2.360 -1.106 -1.242", "O 2.452 0.994 0.159", "H 1.850 -1.271 -2.082", "H -0.582 -1.094 1.306", "H -0.635 1.600 -0.685", "H -0.494 -3.798 -0.610", "H 1.008 3.040 2.183", "H -0.765 4.362 2.327", "H 0.272 -2.652 -1.340", "H -0.961 2.189 2.734", "H -1.797 -1.910 -1.284", "H -1.701 -0.368 -1.214", "H 2.192 1.778 0.666"], "saddle 3": ["O 1.143 0.960 -3.182", "Ga 0.491 0.706 -1.462", "O -1.251 1.345 -1.235", "O 1.711 1.468 -0.275", "As 0.316 -1.641 -0.741", "O -0.651 -1.148 2.300", "O -2.536 0.177 0.968", "O 1.534 0.369 2.298", "H 0.524 0.621 -3.845", "H -1.283 2.314 -1.257", "H 1.649 2.435 -0.271", "H -0.130 -1.731 0.738", "H 1.588 -2.421 -0.894", "H -0.649 -2.446 -1.559", "H -0.832 -1.803 2.990", "H -2.051 0.594 0.220", "H -1.847 -0.337 1.489", "H 1.557 0.754 1.393", "H 0.717 -0.215 2.326"], "intermediate 2": ["O -3.403 0.183 0.010", "Ga -1.618 -0.286 0.167", "O -1.402 -1.383 1.656", "O -0.914 -1.051 -1.338", "As -0.311 1.813 0.687", "O 1.730 -1.192 -0.987", "O 2.152 1.143 -2.044", "O 1.398 -1.747 1.581", "H -3.551 0.758 -0.755", "H -1.719 -0.954 2.465", "H 0.083 -1.143 -1.242", "H 2.142 -1.906 -1.494", "H -0.818 2.641 1.833", "H 1.130 1.625 1.054", "H 1.992 0.220 -1.637", "H -0.220 2.836 -0.409", "H 1.349 1.645 -1.841", "H 0.427 -1.646 1.693", "H 1.551 -1.558 0.602"], "saddle 4": ["O 1.551 -0.351 -0.349", "Ga 0.115 0.810 -0.213", "O -0.463 1.299 1.484", "O -1.116 0.717 -1.594", "As 1.234 3.020 -0.875", "O 1.072 -2.290 1.734", "O -1.825 -2.055 -1.504", "O -1.174 -1.416 0.892", "H 1.510 -1.024 0.361", "H -0.888 0.475 1.786", "H 1.262 -1.862 2.581", "H -1.405 -0.213 -1.702", "H 0.345 4.206 -1.130", "H 2.058 3.018 -2.132", "H 2.215 3.614 0.096", "H -1.105 -2.601 -1.853", "H -1.567 -1.860 -0.525", "H -1.944 -1.517 1.470", "H 0.125 -1.971 1.475"]}, "run_times": ["search by a learned potential (OrbMol-v2) plus a model of solvation, 8 runs (8 to 19 atoms): 68 to 1,072 s each on 16 vCPUs (AMD EPYC, Intel Xeon).", "convergence of saddles, with the descents to their ends, by B3LYP-D4 in C-PCM water, in PySCF, 10 runs (19 atoms): 326 to 707 s each on 8 vCPUs (AMD EPYC, Intel Xeon).", "relaxation of the lowest candidates by B3LYP-D4 in C-PCM water, in PySCF, 6 runs (19 atoms): 214 to 526 s each on 8 vCPUs (AMD EPYC, Intel Xeon).", "vibrations by B3LYP-D4 in C-PCM water, in PySCF, 8 runs (19 atoms): 333 to 518 s each on 16 vCPUs (AMD EPYC, Intel Xeon).", "def2-TZVPD single points in PySCF, in four functionals in SMD water, and in ωB97M-V also in C-PCM and a vacuum, 15 runs (3 to 19 atoms): 18 to 594 s each on 4 vCPUs (AMD EPYC, Intel Xeon).", "relaxation of the lowest candidates by B3LYP-D4 in C-PCM water, in PySCF, 5 runs (3 to 11 atoms): 17 to 180 s each on 4 vCPUs (AMD EPYC).", "vibrations by B3LYP-D4 in C-PCM water, in PySCF, 5 runs (3 to 11 atoms): 7 to 272 s each on 4 vCPUs (AMD EPYC).", "search by a learned potential (OrbMol-v2) plus a model of solvation, 3 runs (3 to 10 atoms): 10 to 220 s each on 4 vCPUs (AMD EPYC)."]}